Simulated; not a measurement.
{"formula": "InAsO3", "space_group": "R3m", "property": "Seebeck coefficient against doping and temperature", "of": {"carriers": "holes"}, "method": {"name": "Boltzmann equation at a constant relaxation time, on HSE06's bands with spin–orbit coupling", "program": "The DFT code and BoltzTraP2 26.3.1", "known_error": "In our only tests with gaps over 1 eV in r²SCAN, on three oxides and TiCoSb, whose gaps reach 2.2 eV, it fell short of all 14 measured coefficients, typically by a third. Our tests had bands that were fitted to HSE06's levels at fewer k-points."}, "notes": ["Each mass is that of one parabolic band with as many holes and the same conductivity or Seebeck coefficient.", "The values without an axis are for grains of all orientations side by side.", "While one sign of carrier conducts, the coefficient depends on how the relaxation time changes with energy, and not on its length. The second set of values has scattering in proportion to the density of states, which in doped crystals missed measurements by more, nearly always falling short, and sometimes had the wrong sign.", "Doping only moves the Fermi level in the static crystal's bands, which is crude at 10²¹ per cm³. Phonon drag and polarons are left out, and whether the crystal can be so doped or so heated isn't calculated.", "The remaining notes are on the crystal's structure and ground state.", "The gap in r²SCAN is typically 20 to 30% too narrow, by our tests."], "caution": "Some of these results are doubtful; see the notes after them.", "values": {"net_doping_per_cm3": [1e+18, 1e+19, 1e+20, 1e+21], "seebeck_coefficient_microvolt_per_K": {"300 K": [771, 573, 376, 187], "600 K": [842, 644, 446, 249], "900 K": [871, 673, 474, 276]}, "seebeck_coefficient_with_scattering_by_density_of_states_microvolt_per_K": {"300 K": [714, 516, 319, 136], "600 K": [812, 614, 416, 224], "900 K": [861, 662, 464, 269]}, "seebeck_coefficient_by_axis_microvolt_per_K": {"a": {"300 K": [777, 579, 382, 195], "600 K": [852, 654, 456, 259], "900 K": [881, 682, 484, 285]}, "c": {"300 K": [760, 561, 364, 173], "600 K": [818, 619, 421, 222], "900 K": [844, 646, 447, 248]}}, "conductivity_over_relaxation_time_1e18_per_ohm_m_s": {"300 K": [0.0091, 0.091, 0.9, 8.5], "600 K": [0.0068, 0.068, 0.68, 6.5], "900 K": [0.0055, 0.055, 0.55, 5.3]}, "conductivity_over_relaxation_time_by_axis_1e18_per_ohm_m_s": {"a": {"300 K": [0.009, 0.09, 0.89, 8.4], "600 K": [0.0072, 0.072, 0.71, 6.9], "900 K": [0.0061, 0.061, 0.61, 5.9]}, "c": {"300 K": [0.0094, 0.094, 0.93, 8.5], "600 K": [0.006, 0.06, 0.6, 5.6], "900 K": [0.0043, 0.043, 0.43, 4.1]}}, "fermi_level_below_the_valence_band_top_eV": {"300 K": [-0.17, -0.11, -0.05, 0.02], "600 K": [-0.4, -0.28, -0.16, -0.03], "900 K": [-0.64, -0.47, -0.29, -0.1]}, "conductivity_mass_in_electron_masses": {"300 K": [3.1, 3.1, 3.1, 3.3], "600 K": [4.2, 4.2, 4.2, 4.3], "900 K": [5.1, 5.1, 5.1, 5.3]}, "seebeck_mass_in_electron_masses": {"300 K": [8.6, 8.6, 8.6, 8.6], "600 K": [7.4, 7.4, 7.4, 7.2], "900 K": [6.2, 6.2, 6.2, 6.0]}, "highest_power_factor_over_relaxation_time_1e10_W_per_m_K2_s": {"300 K": 30, "600 K": 40, "900 K": 40}, "doping_at_that_power_factor_per_cm3": {"300 K": 1e+21, "600 K": 1e+21, "900 K": 1e+21}, "seebeck_coefficient_at_that_power_factor_microvolt_per_K": {"300 K": 187, "600 K": 249, "900 K": 276}, "gap_of_these_bands_eV": 4.29}, "structure": {"cell": {"a": 5.813, "c": 7.986}, "sites": [["In", "3a", 0, 0, 0], ["As", "3a", 0, 0, 0.3554], ["O", "9b", 0.1885, 0.8115, 0.8898]], "relaxed_in": "r²SCAN", "starting_structure": "a calculated one from the Alexandria database"}, "ground_state": {"method": "r²SCAN", "program": "dft", "energy_above_hull_meV_per_atom": 39, "magnetic_order": "none"}, "notes_on_the_results": {"notes": ["HSE06's levels were calculated at every k-point. A rough fit to them, from r²SCAN's bands, served only to choose the first of those k-points.", "The bands have a gap of 4.29 eV, against a gap of 3.40 eV in r²SCAN with spin–orbit coupling.", "Within 0.3 eV of their top, the valence bands have maxima at a point near k = (0.36, 0.36, 0) (6 valleys), at the zone-boundary point k = (0, 0, 1.5) (one valley, 0.15 eV lower) and at a point near k = (0, 0.8, 0.38) (6 valleys, in one spin–orbit branch, 0.30 eV lower). Here k is in the reciprocal axes of the conventional cell. Valleys with a barrier of under 15 meV between them count as one. Where the coupling parts the spins, a valley that is named for a point may lie beside it. Where two bands cross, the interpolation can make the crossing look like a valley.", "The sums count the calculated bands' states within 1.2 eV of the band edges, with BoltzTraP2's limit on the Fermi function's argument (fd._FD_XMAX) set to 60. For the second set, our script finds the mean squared velocity at each energy in bins of 0.005 meV, on up to eight randomly shifted k-meshes.", "BoltzTraP2 interpolated the bands from 180 k-points that symmetry leaves distinct, and misses further points near the edges by about 1 meV. As a check, the sums were repeated with those further points in the interpolation, with other random shifts. That changes the given tables of Seebeck coefficients and conductivities by 1% or less, with a coefficient's size taken as at least 86 μV/K and at most 500.", "The highest power factor is sought among the dopings of 10¹⁷ to 10²¹ per cm³ that give the coefficient the carriers' own sign, and leave the Fermi level within 0.5 eV of the gap. At 300, 600 and 900 K it is still rising at one of those limits."]}, "run_times": {"this_property": ["r²SCAN+SOC single point with band energies, 3 runs (5 atoms, 112 k-points): from 14 s (bands at 18 k-points) to 20 s (bands at 58 k-points) on 4 vCPUs (Intel Xeon), summing to 49 s.", "r²SCAN+SOC single point with band energies, 3 runs (5 atoms, 112 k-points): from 7 s (bands at 172 k-points) to 10 s (bands at 94 k-points) on 16 vCPUs, summing to 25 s.", "Gaussian-process model of a hybrid's correction to the bands, 5 runs: 2 to 4 s each on 4 vCPUs (AMD EPYC), summing to 14 s.", "HSE06+SOC single point with band energies, 4 runs (5 atoms, 80 k-points, light settings): from 40 s to 96 s (both of those: bands at 20 k-points) on 16 vCPUs, summing to 4.5 min.", "HSE06+SOC single point with band energies, 2 runs (5 atoms, 80 k-points, light settings): 5.6 min (bands at 230 k-points) and 5.6 min (bands at 231 k-points) on 16 vCPUs (Intel Xeon).", "BoltzTraP2, band interpolation and Boltzmann transport, 2 runs (5 atoms, 10 bands): 21 s (180 irreducible k-points) and 24 s (220 irreducible k-points) on 4 vCPUs (AMD EPYC).", "BoltzTraP2, band interpolation and search for valleys (5 atoms, 10 bands, 180 irreducible k-points): 4 s on 4 vCPUs (AMD EPYC).", "Together these used 4.4 vCPU-hours."]}}